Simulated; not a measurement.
{"step": "Zr(CH2)(CH3)Cp2* → Zr(CH3)Cp2* + CH2*", "abbreviations": {"Cp": "cyclopentadienyl, C5H5"}, "face": "ZrSi₂(021)", "about": "Part of a network of reactions for the thermal atomic layer deposition of ZrSi2 on itself. The slab was cut from the crystal at rev-vdW-DF2's lattice (a = 3.698, b = 14.789, c = 3.674 Å), and is 8.9 Å thick, with its lowest 56% of atoms held and Si outermost. In rev-vdW-DF2 it had the lowest surface energy, by only 2.8%, of 36 endings of 9 low-index faces that aren't polar, each in its smallest cell, at chemical potentials midway between those of the film's equilibria with its two neighbouring solids. In rev-vdW-DF2's tests of this slab with Cl, CO and an adatom, a finer k-mesh than the energies' moved an energy of adsorption by up to 0.02 eV (1.3%), a wider cell (where the site was the same) by 0.03 eV (2.3%), and more held layers by 0.10 eV (7.1%), where the percentages are of those energies' mean size. By rev-vdW-DF2's static energies this ending would take up more Si even at the film's Si-poor limit, so a lone fragment here binds to a face that would probably be partly covered.", "method": "Plane-wave PAW DFT in our DFT code. rev-vdW-DF2 made the structures and vibrations, from starts that learned potentials proposed, and r²SCAN+rVV10, optB88-vdW and RPBE are single points on those structures. optB88-vdW is close kin to rev-vdW-DF2, so their agreement shows little, and RPBE has no dispersion, so it binds large fragments too weakly. A star marks what is adsorbed. Each fragment is alone in its cell on a clean face, where a film that grows is crowded and rough. Energies are electronic, with no zero-point energy unless they say so. The slab is Zr30Si60, with its lowest 50 atoms held, in a cell of 1.53 nm² by 27.5 Å, with a dipole correction. Its k-mesh is 2×2 shifted for structures and 2×2 shifted for energies, which are extrapolated from a Gaussian smearing of 0.2 eV. Each energy had a search for lower electronic states. rev-vdW-DF2's also tested for a magnet, and the other methods have spin only where it found one. Wavenumbers are with the slab held still, so by the reduced mass the stretch of a bond to one of its atoms is too low, by up to about half where that atom is much the lighter. Reactants and products are each at their lowest found, and apart, from runs that aren't among those timed here. Atoms count as bonded within 1.22 times the sum of their covalent radii plus 0.1 Å, and hollows of different stacking aren't told apart.", "search": "The learned potential PET-MAD began 18 scans and 40 guesses with the bonds half made, and refined the lowest, which it also tried at 24 other places. Another learned potential climbed from 32 copies of the lowest tops. DFT tried 4 of the lowest paths, and a lower one may exist. Moves between sites and conformers are taken to be faster than the step. One calculator jumped between all these structures, which is the likely cause of any warning on its trajectory's energy.", "known_errors": ["Against 15 barriers of small molecules on Ru, Rh, Ir and NiAl, derived from measurements (three are those of functionals that match molecular beams, one of them RPBE), the mean absolute error was 0.41 eV (46% of the mean size) in rev-vdW-DF2, 0.50 (55%) in r²SCAN+rVV10, 0.35 (39%) in optB88-vdW and 0.16 (18%) in RPBE. On average rev-vdW-DF2 put the 7 from the gas 0.56 eV (77%) too low, the 5 splittings on the surface 0.29 eV (31%) too low and the 3 recombinations 0.28 eV (22%) too high. In rev-vdW-DF2, 29 differences between them of over 0.2 eV (0.87 on average) were 58% off, and 86% had the right sign. So rev-vdW-DF2 missed our pass mark (0.2 eV and 25%, with differences under 50% off and 85% right in sign). RPBE met it. Trends between faces are barely tested. No measured case had a halogen, a precursor or a large ligand, or was on Mo or a silicide.", "In all 26 whole reactions that were checked against tabulated enthalpies (of metal halides, carbonyls and RuO₄), all four methods put the way from the gaseous precursor to the film too far uphill, by a mean 1.6 to 1.9 eV a molecule (47% to 57% of the mean size). Their spread doesn't show this error, and how it's shared among the steps is unknown.", "A random 162 steps were searched again on PET-MAD alone, about three times as hard and from another seed. In rev-vdW-DF2 its top was over 0.1 eV lower (about 14% of a typical barrier) in 24, and that much higher in 11. Only 10 of the lower ones were converged saddles that lead to the products, and those were at most 0.5 eV lower.", "As a test of the program alone, VASP made r²SCAN+rVV10 single points on the same structures for 1099 steps of smaller fragments without spin. Its barriers differed from our DFT code's by a mean 0.004 eV (0.6% of their mean size), and by at most 0.03."], "outcome": "The top is a saddle that was converged on DFT's forces, with a negative curvature along its mode. DFT relaxations from its two sides gave the structures before and after it. Those could stop at 0.05 eV/Å, so either may be a shelf and no true minimum.", "top_above_the_reactants_eV": {"rev-vdW-DF2": 0.45, "r²SCAN+rVV10": 0.46, "optB88-vdW": 0.46, "RPBE": 0.76, "range": "0.31 eV, 58% of their mean size (0.01 eV without RPBE)"}, "reaction_energy_eV": {"rev-vdW-DF2": -0.02, "r²SCAN+rVV10": -0.07, "optB88-vdW": 0.12, "RPBE": 0.45, "range": "0.52 eV, 315% of their mean size (0.19 eV without RPBE)", "signs": "differ"}, "rates": {"about": "By transition-state theory, at kT/h over the highest in free energy of the top and the two sides, with no tunnelling, diffusion or count of equivalent paths. Where two fragments meet, a constant is per site, and is to be multiplied by both coverages. The adsorbate's atoms vibrate harmonically on a rigid slab, with imaginary modes and those under 50 cm⁻¹ raised to that, which understates the entropy of what is loosely bound.", "°C": [200, 300, 400], "forward": {"rev-vdW-DF2_zero_point_change_to_the_top_eV": 0.01, "rev-vdW-DF2_prefactor_over_the_top_at_300_°C_per_s": "4.5e+11", "log10_rate_constant_per_s": {"rev-vdW-DF2": [6.8, 7.6, 8.2], "r²SCAN+rVV10": [6.7, 7.5, 8.1], "optB88-vdW": [6.7, 7.6, 8.2], "RPBE": [3.5, 4.9, 5.9], "range": [3.3, 2.7, 2.3], "range_without_RPBE": [0.1, 0.1, 0.1]}}, "backward": {"rev-vdW-DF2_zero_point_change_to_the_top_eV": 0.0, "rev-vdW-DF2_prefactor_over_the_top_at_300_°C_per_s": "3.5e+12", "log10_rate_constant_per_s": {"rev-vdW-DF2": [7.5, 8.4, 9.0], "r²SCAN+rVV10": [6.9, 7.9, 8.6], "optB88-vdW": [8.9, 9.6, 10.0], "RPBE": [9.3, 9.9, 10.3], "range": [2.4, 2.0, 1.7], "range_without_RPBE": [2.0, 1.7, 1.4]}}}, "in_rev-vdW-DF2": {"apart": {"Zr(CH2)(CH3)Cp2*": "C to 1 Si and 1 Zr", "Zr(CH3)Cp2*": "Zr to 2 Si; C to 1 Si and 1 Zr", "CH2*": "C to 1 Si and 1 Zr"}, "along_the_path": {"before": {"eV_against_the_top_on_the_structures_mesh": -0.08, "parting_Zr1–C2_Å": 2.58, "bonded": "Zr to 1 Si; C to 1 Si and 1 Zr; H to 1 Zr"}, "top": {"eV_against_the_top_on_the_structures_mesh": 0.0, "parting_Zr1–C2_Å": 3.23, "bonded": "Zr to 1 Si; C to 1 Si and 1 Zr"}, "after": {"eV_against_the_top_on_the_structures_mesh": -0.24, "parting_Zr1–C2_Å": 4.62, "bonded": "Zr to 1 Si; C to 1 Si and 1 Zr"}}, "at_the_top": {"bonds_to_the_slab_Å": {"Zr1–Si(s)": [3.03], "C2–Si(s)": [1.84], "C2–Zr(s)": [2.41]}, "own_bonds_Å": {"Zr1–C5": 2.32, "Zr1–C9": 2.51, "Zr1–C11": 2.57, "C9–C11": 1.42, "Zr1–C13": 2.57, "C11–C13": 1.41, "Zr1–C15": 2.54, "C13–C15": 1.42, "Zr1–C17": 2.52, "C9–C17": 1.43, "C15–C17": 1.41, "Zr1–C19": 2.55, "Zr1–C21": 2.51, "C19–C21": 1.42, "Zr1–C23": 2.52, "C21–C23": 1.42, "Zr1–C25": 2.54, "C23–C25": 1.41, "Zr1–C27": 2.55, "C19–C27": 1.41, "C25–C27": 1.43}, "bader_charge_e": -0.72, "bader_charges_e": {"Zr1": 1.89, "C2": -1.15, "C5": -0.42, "C9": -0.16, "C11": -0.14, "C13": -0.16, "C15": -0.12, "C17": -0.14, "C19": -0.1, "C21": -0.14, "C23": -0.13, "C25": -0.15, "C27": -0.17}, "work_function_eV": {"clean": 4.93, "with_it": 3.94}, "d_band_centre_of_the_bonded_atoms_when_clean_eV": 1.31, "largest_move_of_a_slab_atom_Å": 0.17, "wavenumbers_cm-1": "17i 46 52 59 69 88 96 105 169 170 202 235 244 260 282 288 314 321 324 351 423 523 560 578 593 595 598 600 621 660 682 783 791 795 802 812 814 827 832 833 838 887 896 898 904 982 1005 1006 1012 1038 1051 1057 1060 1121 1128 1130 1234 1247 1254 1354 1364 1366 1372 1392 1402 1422 1426 1427 1433 2863 2884 2959 2968 3045 3055 3116 3123 3130 3133 3143 3150 3151 3158 3162", "structure_Å": "Zr1 0.00 0.00 2.59; C2 -1.22 2.43 0.84; H3 -1.68 2.99 1.67; H4 -0.22 2.00 1.08; C5 0.87 -2.14 2.44; H6 1.14 -2.53 3.44; H7 1.79 -2.19 1.83; H8 0.13 -2.83 2.00; C9 -1.99 0.71 3.95; H10 -2.06 1.75 4.25; C11 -2.56 0.15 2.78; H12 -3.13 0.69 2.03; C13 -2.26 -1.23 2.75; H14 -2.55 -1.93 1.98; C15 -1.52 -1.54 3.93; H16 -1.15 -2.52 4.21; C17 -1.37 -0.35 4.67; H18 -0.87 -0.26 5.64; C19 2.47 0.12 3.22; H20 3.13 -0.70 2.97; C21 1.71 0.26 4.41; H22 1.68 -0.45 5.23; C23 1.01 1.50 4.35; H24 0.36 1.90 5.12; C25 1.30 2.11 3.11; H26 0.93 3.07 2.76; C27 2.21 1.26 2.42; H28 2.75 1.51 1.51; Si(s) 0.46 -0.66 -0.34; Zr(s) -0.38 3.73 -1.01; Si(s) -2.22 1.64 -0.49"}}, "notes": ["Whatever has over nine atoms other than H is in a wider cell than the rest. Each energy is taken against its own cell's clean slab."], "run_times": ["a search for a fragment's poses with the learned potential PET-MAD (118 atoms): 1,319 s on 16 vCPUs (AMD EPYC).", "a search for a step's saddles with the learned potential PET-MAD (118 atoms): 1,600 s on 16 vCPUs (AMD EPYC).", "rev-vdW-DF2 search for a saddle and its ends in our DFT code, with the learned potential PET-MAD choosing the steps (118 atoms): 3,407 s on 16 vCPUs (Intel Xeon).", "rev-vdW-DF2 relaxation of a slab in our DFT code (90 atoms): 52 s on 16 vCPUs (AMD EPYC).", "rev-vdW-DF2 single point on a slab in our DFT code, with a search for lower electronic states, 3 runs (90 to 118 atoms): 38 to 286 s each on 16 vCPUs (AMD EPYC, Intel Xeon).", "r²SCAN+rVV10 single point on a slab in our DFT code, with a search for lower electronic states, 2 runs (90 to 118 atoms): 129 to 191 s each on 16 vCPUs (AMD EPYC, Intel Xeon).", "optB88-vdW single point on a slab in our DFT code, with a search for lower electronic states, 2 runs (90 to 118 atoms): 42 s each on 16 vCPUs (AMD EPYC, Intel Xeon).", "RPBE single point on a slab in our DFT code, with a search for lower electronic states, 2 runs (90 to 118 atoms): 30 to 39 s each on 16 vCPUs (AMD EPYC).", "searches for saddles and their ends with a learned potential, and not DFT (118 atoms): 33 s on one shared H100.", "rev-vdW-DF2 force constants of an adsorbate by finite differences in our DFT code, 5 runs (118 atoms): 621 to 1,841 s each on 16 vCPUs (AMD EPYC, Intel Xeon)."]}